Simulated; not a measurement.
{"formula": "Zr6PtGa", "space_group": "Pm-3", "property": "optical response and colour of a metal", "method": {"name": "r²SCAN", "program": "dft", "known_error": "In our tests on 21 metals, its reflectance near 633 nm missed the measured one by 4 percentage points in the median, but by 19 to 28 in copper, TiN and AuAl₂, and in an earlier test by 38 in VN."}, "notes": ["The spectrum is that of independent particles, without local fields or spin–orbit coupling. The free electrons' damping isn't calculated, but taken as 0.1 eV. The transitions between bands are smeared by 0.1 eV, and their lifetimes, which would smooth peaks and dips, are left out.", "A reflectance is a flat surface's at normal incidence, and the colour is that of its mirror reflection in daylight. They and ε are means over polarisations. The film is free-standing and has that mean ε, and the sunlight is AM1.5G. The sphere is far smaller than the wavelength, and a value for a range is a mean over photon energy.", "These are the figures of the magnetic order that is given, and can change much with that order. The plasma energy and colour can be far off if the moments are false.", "The lowest plasmon is taken as the first energy at which ε₁ rises through zero with an ε₂ under 2, or under 5 if that zero is sharp. The strongest peak of energy loss can lie far higher. Over 8 eV ε₁ often grazes zero, so the plasmon can be many eV wide, and another zero could have counted. Its energy hasn't been tested against measurement."], "caution": "The crystal's structure or ground state is in some doubt; see the notes after the results.", "structure": {"cell": {"a": 5.463}, "sites": [["Zr", "6f", 0.246, 0, 0.5], ["Pt", "1a", 0, 0, 0], ["Ga", "1b", 0.5, 0.5, 0.5]], "relaxed_in": "r²SCAN", "starting_structure": "a calculated one from the Alexandria database"}, "values": {"unscreened_plasma_energy_of_free_electrons_eV": 3.38, "lowest_plasmon_eV": 16.4, "interband_onset_eV": null, "reflectance_percent": {"450 nm": 56, "550 nm": 70, "633 nm": 73, "650 nm": 72}, "permittivity_at_633_nm": {"ε1": -19, "ε2": 34}, "interband_ε2": {"0.5 eV": 76, "0.75 eV": 59, "1 eV": 48, "1.25 eV": 42, "1.5 eV": 41, "2 eV": 31, "3 eV": 11, "5 eV": 8.1}, "plasmonic_quality_−ε1/ε2_at_633_nm": 0.56, "colour_CIELAB": {"L*": 87, "a*": -1, "b*": 11, "C*": 11}, "sunlight_absorbed_by_an_opaque_piece_percent": 34, "daylight_through_a_10_nm_film_percent": 19, "absorption_of_a_small_sphere_in_water_um2_per_um3": {"400 to 700 nm": 15, "700 to 1350 nm": 3.3}, "mean_interband_ε2_from_800_to_2500_nm": 51}, "ground_state": {"method": "r²SCAN", "program": "dft", "energy_above_hull_meV_per_atom": 42, "magnetic_order": "ferromagnetic", "kind_of_order_is_decided_in_this_method": false}, "notes_on_the_results": {"notes": ["The mean ε₁ first rises through zero at 1.19 eV, but with an ε₂ of 43 that is too damped to count as a plasmon. The lowest zero that is sharp, or has little loss, is the plasmon at 16.40 eV.", "Up to 8 eV, the mean ε₂ of the transitions between bands has a local peak of 9.9 at 6.2 eV. It is already over 1 at 0.3 eV, the lowest energy that is looked at, so no onset is given. A clear window, in which it stays under 1 just above the plasmon, is looked for only where the plasmon lies under 5 eV.", "The absorption of a small sphere of it in water has no strong, clear peak between 0.5 and 5 eV, but rises to 63 μm² per μm³ by 5 eV. The sphere's plasmon needs ε₁ near −3.5 and a small ε₂.", "The remaining notes are on the crystal's structure and ground state.", "The magnetic order is undecided, since the lowest states are too close to rank with confidence. DFT often gives a metal weak moments that the real one lacks, so this one's may not be real."]}, "run_times": {"this_property": ["r²SCAN single point with independent-particle optics (8 atoms, 9×9×9 k-mesh, 83 empty bands, spin-polarised): 9.5 min on 4 vCPUs (AMD EPYC)."]}}